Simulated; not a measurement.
{"formula": "Sc6MgIn", "space_group": "P4/mmm", "property": "Bader charges", "method": {"name": "r²SCAN, with Bader's analysis of the density", "program": "our DFT code", "known_error": "In our tests on over 100 crystals, our DFT code's and VASP's mean charges of an element differed by 0.01 e in the median, and by about 0.3 e at most, in perchlorates, where our DFT code's match a calculation with all the electrons."}, "notes": ["Sites are numbered by element in the order of the structure's list, and are given only where an element's atoms differ by 0.05 e or more.", "A Bader charge is not an oxidation state: in a salt it's usually smaller, and in an alloy it also counts how the atoms share the space.", "Our own script averages the atoms' charges, and gives any maximum of the density on a bond between two like atoms of a non-metal or metalloid to those atoms.", "Electrons between the atoms, as in an electride, count as an atom's unless the density has a maximum there.", "The remaining notes are on the crystal's structure and ground state.", "r²SCAN can give a metal moments that are too large, or that the real one lacks, and can choose the wrong order."], "caution": "The crystal's structure or ground state is in some doubt; see the notes after the results.", "values": {"mean_charges_e": {"Sc": 0.5, "Mg": -0.54, "In": -2.47}, "charges_of_unlike_sites_e": {"Sc1": 0.63, "Sc2": -0.22, "Sc3": 0.65}, "mean_basin_volumes_Å3": {"Sc": 20.7, "Mg": 25.4, "In": 40.9}}, "structure": {"cell": {"a": 4.545, "c": 9.205}, "sites": [["Sc", "1a", 0, 0, 0], ["Sc", "1b", 0, 0, 0.5], ["Sc", "4i", 0, 0.5, 0.2554], ["Mg", "1c", 0.5, 0.5, 0], ["In", "1d", 0.5, 0.5, 0.5]], "relaxed_in": "r²SCAN", "starting_structure": "a calculated one from the Alexandria database"}, "ground_state": {"method": "r²SCAN", "program": "our DFT code", "energy_above_hull_meV_per_atom": 40, "magnetic_order": "ferromagnetic", "kind_of_order_is_decided_in_this_method": false}, "notes_on_the_results": {"notes": ["The remaining notes are on the crystal's structure and ground state.", "The magnetic order is undecided, since the lowest states are too close to rank with confidence."]}, "run_times": {"this_property": ["Our DFT code, r²SCAN single point with Bader charges (8 atoms, 486 k-points, spin-polarised): 2.4 min on 4 vCPUs (AMD EPYC)."]}}